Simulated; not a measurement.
{"formula": "HgCr2S4", "space_group": "Fd-3m", "property": "a magnetic insulator's quasiparticle gap, and each spin's band edges", "method": {"name": "spin-polarised G₀W₀, starting from the crystal as relaxed in r²SCAN", "program": "VASP 6.6.1; our DFT code", "settings": {"start": "r²SCAN"}, "as_run": ["G₀W₀ from r²SCAN, by VASP, on its structure and magnetic order from r²SCAN, with the screening's full dependence on frequency and without spin–orbit coupling or phonons.", "The shifts are those of like states in self-consistent r²SCAN+U, at the edges' k-points and others near them in energy. That run has a U of 4 eV, starts from the collinear filling of the d orbitals, and tries no other."], "by_quantity": ["band gap, least direct gap: G₀W₀ from r²SCAN", "band gap: G₀W₀ from r²SCAN with spin–orbit coupling"], "spin_orbit_shift_from": {"band gap": "r²SCAN+U"}, "in_general": "One step of many-body perturbation theory corrects each spin's band edges, in the ground state's magnetic order. Multiplets and phonons are left out, as is spin–orbit coupling unless named. Against 15 magnets' measured, mostly optical gaps, G₀W₀ from r²SCAN missed by 0.35 eV on average. From HSE06 it was near for Mn²⁺, and otherwise 0.8–1.8 eV too wide. In one more, nearly gapless in r²SCAN, both were far too narrow. VASP calculates every self-energy. Our own scripts extrapolate its results in mesh and basis, carry the basis's effect from state to state by a fit, interpolate between k-points, and add spin–orbit shifts from r²SCAN+U, or else PBEsol+U.", "caveats": ["In tests on several magnets, a second GW code with other pseudopotentials gave gaps up to 0.6 eV wider or narrower, which the stated numerical error doesn't cover."]}, "structure": {"origin_choice": 2, "cell": {"a": 10.295}, "sites": [["Hg", "8a", 0.125, 0.125, 0.125], ["Cr", "16d", 0.5, 0.5, 0.5], ["S", "32e", 0.2658, 0.2658, 0.2658]], "relaxed_in": "r²SCAN", "starting_structure": "a calculated one from the Materials Project"}, "values": {"band_gap_by_G₀W₀_from_r²SCAN_in_eV": 1.02, "least_direct_gap_within_one_spin_by_G₀W₀_from_r²SCAN_in_eV": 1.28, "splitting_of_the_conduction_edge_between_the_spins_by_G₀W₀_from_r²SCAN_in_eV": 1.12, "splitting_of_the_valence_edge_between_the_spins_by_G₀W₀_from_r²SCAN_in_eV": 0.26, "edges_in_opposite_spins_by_G₀W₀_from_r²SCAN": true, "band_gap_of_the_r²SCAN_run_from_which_G₀W₀_starts_in_eV": 0.42, "margin_from_the_conduction_edge_up_to_the_lowest_empty_d_level_by_G₀W₀_from_r²SCAN_in_eV": 1.0, "band_gap_by_G₀W₀_from_r²SCAN_with_spin–orbit_coupling_in_eV": 1.0, "splitting_of_the_conduction_edge_between_the_spins_by_G₀W₀_from_r²SCAN_with_spin–orbit_coupling_in_eV": 1.12, "margin_from_the_conduction_edge_up_to_the_lowest_empty_d_level_by_G₀W₀_from_r²SCAN_with_spin–orbit_coupling_in_eV": 1.0}, "notes_on_the_results": {"notes": ["G₀W₀ from r²SCAN, by VASP, on its structure and magnetic order from r²SCAN, with the screening's full dependence on frequency and without spin–orbit coupling or phonons.", "Band gap by G₀W₀: 1.02 eV, from the top of the valence bands at a point near k = (0.67, 0.5, 0) in the majority spin to the bottom of the conduction bands at Γ in the other. The least direct gap within one spin is 1.28 eV, at Γ. Here k is in the reciprocal axes of the conventional cell.", "The valence top of the majority spin lies 0.26 eV above the other spin's, and the conduction bottom of the minority spin lies 1.12 eV below the other spin's. In r²SCAN the two bottoms lie 0.97 eV apart.", "By their charge within the atoms' spheres, at the nearest k-points that were calculated, the states at the top are 36% S p and 32% Cr d, and those at the bottom 24% Cr d and 22% Hg s. Those at the other spin's bottom are 60% Cr d. At the k-points that were calculated, the lowest empty level with 35% or more of its charge in d orbitals lies 1.00 eV above the bottom. It has 36% in them, with most on Cr. In r²SCAN that margin is 0.97 eV. The bands are mixed, so counting d levels from another share moves G₀W₀'s margin, to 0.78 eV from 30% and 1.11 eV from 50%. In these runs r²SCAN's own gap is 0.42 eV, and these two states lie 0.54 eV apart in it. The electrons' permittivity ε∞, in the RPA on r²SCAN's orbitals, is 10.2 on the finest mesh, and 11.2 on the one before. The quasiparticles' weights Z are 0.72 at the top and 0.77 at the bottom.", "Convergence: meshes of 4, 32 and 64 k-points, with the screening and the empty bands cut off at 100 eV, put the two edge states 0.98 eV apart. Extrapolating the mesh changes that by 0.00 eV, and extrapolating the basis by +0.04 eV. These steps are numerical, and only their sum is G₀W₀'s gap. The basis's effect was found on a coarse mesh, with cutoffs of up to 320 eV, and carried to these states by a fit on their orbitals. The gap's numerical error is about ±0.06 eV, mostly from the basis. The error of the conduction bottoms' distance is about ±0.07 eV.", "With spin–orbit coupling and the spins along c, the gap is 1.00 eV, the two spins' conduction bottoms lie 1.12 eV apart and the lowest empty d level lies 1.00 eV above the bottom. The shifts are those of like states in self-consistent r²SCAN+U, at the edges' k-points and others near them in energy. That run has a U of 4 eV, starts from the collinear filling of the d orbitals, and tries no other."], "on_the_method": {"caveats": ["The gap's numerical error is about ±0.06 eV, mostly from the basis.", "The error of the conduction bottoms' distance is about ±0.07 eV."], "uncertainty_of_the_calculation": {"band gap": "0.06 eV"}}}, "run_times": {"this_calculation": ["Our DFT code, r²SCAN single point with band energies (14 atoms, 6×6×6 k-mesh, bands at 3 k-points, spin-polarised): 11 s on 4 vCPUs (AMD EPYC)."]}}